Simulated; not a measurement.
{"formula": "NbNi14Si", "space_group": "P4/mmm", "property": "magnetic ground state among collinear orders", "method": {"name": "r²SCAN", "program": "dft", "known_error": "On metals of V to Ni other than oxides and halides in our tests, it told rightly whether a magnet has a net moment or is an antiferromagnet in 82 of 96, made strong magnets' net moments 14% too large on average, and gave moments to 13 of 22 that have no magnetic order. Its competing phases and elements may have used any of our builds. Put on one zero, their energies agreed within 0.13 meV per atom in nine of ten, but about one magnetic run in fifty ended in another state."}, "notes": ["The moments are spins alone, and a site's is that within a sphere whose radius is about 0.4 of its atom's shortest bond.", "A label such as Ni1 counts that element's sites, in the structure's order.", "Plain r²SCAN's moments in the antiferromagnetic metals that we tested were about right where the measured ones are large, but 1 to 2 μB too high where those are about 2 μB or less. Plain r²SCAN also gives moments, small or large, to many metals that have no magnetic order."], "caution": "Some of these results are doubtful; see the notes after them.", "structure": {"cell": {"a": 4.99, "c": 7.009}, "sites": [["Nb", "1a", 0, 0, 0], ["Ni", "1b", 0, 0, 0.5], ["Ni", "1d", 0.5, 0.5, 0.5], ["Ni", "2e", 0, 0.5, 0.5], ["Ni", "2f", 0, 0.5, 0], ["Ni", "8r", 0.2553, 0.2553, 0.2541], ["Si", "1c", 0.5, 0.5, 0]], "relaxed_in": "r²SCAN", "starting_structure": "a calculated one from the Alexandria database"}, "values": {"magnetic_order": "antiferromagnetic", "kind_of_order_is_decided_in_this_method": false, "net_moment_μB_per_formula_unit": 0.0, "site_moments_μB": {"Ni1": [0.95, -0.95], "Ni2": [0.78, -0.78], "Ni3": [0.77, -0.77], "Ni5": [0.47, -0.47]}, "list_of_orders": [{"order": "the ground state's order (spins opposed in 1/3 of the Ni5–Ni5 pairs at 3.54 Å)", "energy_meV_per_magnetic_atom": -1.4}, {"order": "parallel spins", "energy_meV_per_magnetic_atom": 0}, {"order": "no moments", "energy_meV_per_magnetic_atom": 108}]}, "ground_state": {"method": "r²SCAN", "program": "dft", "energy_above_hull_meV_per_atom": 57}, "notes_on_the_results": {"notes": ["By their coarse meshes of k-points, the list's energies can be several meV off.", "The magnetic order is undecided, since the lowest states are too close to rank with confidence. One of them has a net moment of 6.0 μB per formula unit, and the values are for another. Spins are parallel out to 5.58 Å, and opposed in all of the Ni1–Ni1 pairs at 7.01 Å and in all of the Ni2–Ni2 pairs at 7.01 Å. That leaves out the Ni atoms with smaller moments. The spins form alternating (001) layers, 7.0 Å apart.", "This is the lowest state found from 11 collinear starts. The list's distances and energies, per magnetic atom, are from rougher runs with fewer k-points, on the structure relaxed from parallel spins. With the two compared states relaxed and with the full k-points, this state lies 1.6 meV per magnetic atom below parallel spins. The atoms that count as magnetic here are 2/7 of the Ni."]}}